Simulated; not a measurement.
{"formula": "Sr3ZnCoO6", "space_group": "C2/c", "property": "surface energy and band edges", "of": {"face": "(1 0 0)", "terminations": ["O, with Sr at 1.01 Å beneath it as cut", "O, with SrZn at 1.19 Å beneath it as cut"]}, "method": {"name": "r²SCAN+U (U = 2.3 eV on Co) on a slab", "program": "dft", "known_error": "Magnets with a gap are untested, and on ten faces of other crystals ionisation energies were on average 0.8 eV too low in r²SCAN and 0.4 eV off in HSE06, and up to 1.7 and 1.1 too low. No slab in those tests had a U."}, "notes": ["The slab was started in the crystal's magnetic order, and no other was tried at the face.", "The band edges are the crystal's own, and leave out the face's states in the gap, which either side may hold.", "The moments are sizes, for each element's outermost atoms, however deep those lie. Each is within a sphere whose radius is about 0.4 of its atom's shortest bond, so a change in that bond at the face changes the value by that alone.", "The cut isn't flat, but goes round some atoms.", "The cut breaks 19.1 Sr–O (2.50 to 2.69 Å), 6.4 Zn–O (2.12 to 2.19 Å) and 3.2 Co–O (1.90 Å) bonds per nm², for the two new faces together.", "The slab's two sides differ, so its energy and stress are their means, and any pair of numbers is in the order of the terminations.", "The slab is bare and stoichiometric. A learned potential (PET-OMat) chose its cut and starting positions, from which r²SCAN+U relaxed it, with its middle held. A reconstruction may have been missed.", "The remaining notes are on the crystal's structure and ground state.", "The crystal's structure is within 0.1 Å of space group R-3c.", "In our tests on oxides, the gap in r²SCAN with a U missed measured ones by 0.5 eV on average, and was about as often too wide as too narrow.", "r²SCAN+U can choose the wrong magnetic order, or give one to a crystal that really has none.", "With a U, an order of the d orbitals can distort a crystal far more than it really does."], "caution": "Some of these results are doubtful; see the notes after them.", "structure": {"cell": {"a": 9.02, "b": 9.495, "c": 6.632, "beta": 93.65}, "sites": [["Sr", "4e", 0, 0.1143, 0.25], ["Sr", "8f", 0.1827, 0.4318, 0.3858], ["Zn", "4e", 0, 0.7476, 0.25], ["Co", "4c", 0.25, 0.25, 0], ["O", "8f", 0.0702, 0.3441, 0.0441], ["O", "8f", 0.1321, 0.0929, 0.9143], ["O", "8f", 0.2231, 0.3151, 0.7237]], "relaxed_in": "r²SCAN+U (U = 2.3 eV on Co)", "starting_structure": "a measured one from the Crystallography Open Database", "slab": {"atoms": 110, "thickness_A": 22.5, "surface_cell": {"a": 6.63, "b": 9.49, "gamma": 90.0}}}, "values": {"mean_surface_energy_J_per_m2": 1.01, "ionisation_energy_eV": [5.4, 5.26], "electron_affinity_eV": [3.74, 3.61], "filled_surface_states_above_valence_top_eV": 0.17, "empty_surface_states_below_conduction_bottom_eV": 0.4, "mean_tensile_surface_stress_averaged_over_directions_N_per_m": 0.7, "outer_atoms_move_out_from_slab_middle_A": [{"O": -0.17}, {"O": -0.56}], "moment_within_spheres_of_topmost_atoms_μB": [{"Co": 1.01}, {"Co": 1.01}], "their_moment_within_spheres_in_the_crystal_μB": [{"Co": 1.01}, {"Co": 1.01}]}, "ground_state": {"method": "r²SCAN+U", "program": "dft", "energy_above_hull_meV_per_atom": 0, "magnetic_order": "antiferromagnetic", "kind_of_order_is_decided_in_this_method": false}, "notes_on_the_results": {"notes": ["A calculation of the band edges in HSE06 failed.", "In the slab's middle, the orbitals that have a U started from the crystal's own filling. Near its faces they went on from a thinner slab's, which had started from that too. The free atoms were slightly shaken. Some or all of the outer Co ions ended in another filling than the crystal's. The outer ions' other fillings weren't searched, and one may lie lower.", "The remaining notes are on the crystal's structure and ground state.", "The crystal's relaxation began in space group R-3c with 22 atoms in the primitive cell, and didn't keep that symmetry.", "The magnetic order is undecided, since the lowest states are too close to rank with confidence."]}, "run_times": {"this_property": ["The learned potential PET-OMat, first guess at the structure, which DFT may not use (22 atoms): 8 s on 4 vCPUs (AMD EPYC).", "The learned potential PET-OMat, screening and relaxations of candidate slabs, 3 runs (at most 96 atoms): from 1.8 min (1 face) to 5.2 min (14 faces) on 16 vCPUs (AMD EPYC), summing to 9.2 min.", "r²SCAN+U single point, 22 runs (spin-polarised): from 30 s (22 atoms, 4×4×4 k-mesh) to 15 min (110 atoms, 12 k-points, cell with vacuum) on 16 vCPUs (Intel Xeon), summing to 1.7 h.", "r²SCAN+U relaxation in a fixed cell, 13 runs (spin-polarised): from 57 s (22 atoms, 72 k-points, 5 steps) to 9.9 min (110 atoms, 6 k-points, cell with vacuum, 6 steps) on 16 vCPUs (Intel Xeon), summing to 60 min.", "r²SCAN+U single point with band energies, 6 runs (spin-polarised): from 34 s (22 atoms, 30 k-points, bands at 1 k-point) to 16 min (110 atoms, 12 k-points, bands at 17 k-points, cell with vacuum) on 16 vCPUs (Intel Xeon), summing to 46 min.", "HSE06 single point with band energies (22 atoms, 30 k-points, bands at 3 k-points, spin-polarised): 2.4 min on 16 vCPUs (Intel Xeon).", "HSE06 single point, with its SCF unconverged (66 atoms, 4 k-points, spin-polarised, cell with vacuum): 29 min on 16 vCPUs (Intel Xeon).", "HSE06 single point, unfinished (66 atoms, 4 k-points, spin-polarised, cell with vacuum): 5.0 h on 16 vCPUs (Intel Xeon).", "HSE06 single point, 3 runs (44 atoms, 4 k-points, spin-polarised, cell with vacuum): 83 min to 3.2 h each on 16 vCPUs (Intel Xeon), summing to 7.6 h.", "Together these used 268 vCPU-hours.", "These runs were for 5 cuts of its faces together."]}}